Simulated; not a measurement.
{"formula": "CsFeI3", "space_group": "C2/c", "property": "a calculation that gave no result", "of": {"calculation": "the phonons' Boltzmann equation", "settings": {"functional": "r2SCAN+U", "temperature": 300, "grain": 100}}, "method": {"name": "the phonons' Boltzmann equation, for the crystal as relaxed in r²SCAN+U+rVV10 (U = 2.5 eV on Fe)", "program": "dft"}, "notes": ["The remaining notes are on the crystal's structure and ground state.", "In our tests on five chlorides and bromides, the gap in r²SCAN with a U was up to 1.5 eV too narrow.", "With spin–orbit coupling a gap in r²SCAN+U+rVV10 is usually too narrow, so it needn't be nearer the real one than the gap without.", "r²SCAN+U+rVV10 can choose the wrong magnetic order, or give one to a crystal that really has none.", "With a U, an order of the d orbitals can distort a crystal far more than it really does."], "caution": "Some of these results are doubtful; see the notes after them.", "structure": {"cell": {"a": 8.067, "b": 14.073, "c": 6.804, "beta": 90.55}, "sites": [["Cs", "4e", 0, 0.3313, 0.25], ["Fe", "4a", 0, 0, 0], ["I", "4e", 0, 0.8356, 0.25], ["I", "8f", 0.246, 0.0809, 0.2618]], "relaxed_in": "r²SCAN+U+rVV10 (U = 2.5 eV on Fe)", "starting_structure": "a calculated one from the Materials Cloud three-dimensional crystals database, as copied in the data set Massive Atomic Diversity"}, "ground_state": {"method": "r²SCAN+U+rVV10", "program": "dft", "energy_above_hull_meV_per_atom": 0, "magnetic_order": "antiferromagnetic"}, "notes_on_the_results": {"notes": ["Those differ slightly, which adds to the error of any difference between the runs, and can by itself fail a check.", "It was stopped before it finished.", "The remaining notes are on the crystal's structure and ground state.", "The crystal's relaxation began in space group P6_3/mmc with 10 atoms in the primitive cell, and didn't keep that symmetry.", "The ground state's band edges weren't searched for again with spin–orbit coupling, so its gap with that may be too wide."]}, "run_times": {"this_calculation": ["Drawing of randomly displaced supercells: 1 s on 4 vCPUs (AMD EPYC).", "PBEsol+U single point, 4 runs (20 atoms, spin-polarised): from 16 s (8 k-points, light settings) to 69 s (18 k-points) on 4 vCPUs (AMD EPYC), summing to 2.5 min.", "PBEsol+U search for the lowest filling of the orbitals, 2 runs (20 atoms, 4 k-points, spin-polarised, light settings): 28 s to 5.5 min each on 4 vCPUs (AMD EPYC).", "r²SCAN+U+rVV10 single point, 31 runs (spin-polarised): from 2.3 min (60 atoms, 2 k-points) to 14 min (100 atoms, 2 k-points) on 16 vCPUs (AMD EPYC), summing to 3.9 h.", "r²SCAN+U+rVV10 single point (100 atoms, 4 k-points, spin-polarised): 13 min on 32 vCPUs (AMD EPYC).", "r²SCAN+U+rVV10 single point, with its SCF unconverged, 41 runs (spin-polarised): from 16 min (60 atoms, 2 k-points) to 2.0 h (100 atoms, 2 k-points) on 16 vCPUs (AMD EPYC), summing to 33 h.", "PBEsol+U relaxation, 2 runs (20 atoms, spin-polarised): 36 s (60 k-points, 2 steps) and 43 s (18 k-points, 7 steps) on 16 vCPUs (AMD EPYC).", "PBEsol+U single point with band energies, 2 runs (20 atoms, 60 k-points, spin-polarised): 44 s (bands at 47 k-points) and 45 s (bands at 41 k-points) on 16 vCPUs (AMD EPYC).", "r²SCAN+U+rVV10 single point, 16 runs (spin-polarised): from 22 min (100 atoms, 1 k-point) to 93 min (60 atoms, 2×2×2 k-mesh) on 32 vCPUs, summing to 14 h.", "r²SCAN+U+rVV10 single point (80 atoms, 1 k-point, spin-polarised): 42 min on 16 vCPUs (AMD EPYC).", "PBEsol+U DFPT permittivity and Born charges with their ground state (20 atoms, 24 k-points, further k-points of its own for the field's response, spin-polarised): 4.4 min on 16 vCPUs (AMD EPYC).", "Together these used 1057 vCPU-hours."]}}